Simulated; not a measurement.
{"material": "amorphous SiO₂/largely crystalline HfO₂ with an oxide layer of 75% Sn and 25% Nd", "family": "dipole layers between amorphous silica and largely crystalline hafnia", "design": {"dopant": "Sn", "codopant": "Nd", "share": 25}, "added_cations_1e14_per_cm2": {"Nd": 1.81, "Sn": 5.44}, "method": "Learned potentials made this structure. NEP89 quenched the two films, and PET-MAD relaxed them, and then, with every mass set to 25 u, melted the middle of the stack at 5000 K, held it at 3200 K for 4.5 ps, cooled it to 1400 K in 9 ps and then to 100 K, and relaxed it. r²SCAN in our DFT code at 500 eV (PAW, Γ point, dipole correction) then relaxed it for up to 12 steps, towards 0.12 eV/Å. Atoms tagged 0 stayed where the potentials put them, and those tagged 2 moved as one body. The undoped stacks' and crystalline oxides' values were calculated beforehand in our DFT code, with the same PAW files. A threshold shift is the vacuum step of a blank, which is the same stack with a layer of HfO₂, less this stack's. The learned potential is poor for open 4f shells, so it melted La in place of Nd, and only the DFT relaxation tells the two apart. There Nd is trivalent, with its 4f electrons held in the core, so their levels are left out of the gap.", "check_against_measurements": "This method missed its check: for six elements, differences between mean shifts were 0.32 V off, where 0.25 was allowed and predicting no change gives 0.44. That supports a large change's direction, and not its size. The other quantities are unchecked. No measured shift was compared for Nd. No measured shift was compared for Sn.", "limits": "There is no silicon channel, gate metal or fixed charge, and the layer was put at the interface by hand. The potentials have no explicit long-range electrostatics. PET-MAD's energies favour large dipoles more than r²SCAN's do, so it probably exaggerates differences between layers. The slab's free faces can set its gap. The melt's height is fixed by an assumed volume for each oxide, which the added thickness mostly repeats.", "note": "This is one small glass. Its step scatters from glass to glass by 0.6 to 1.2 V, depending on the layer, so only the mean of many is a prediction. A state's shares are as our DFT code divides it among the atoms, and another division would give other shares.", "caution": "Some of these results are doubtful; see the notes after them.", "zero_of_the_shifts": "The blank only adds HfO₂ to HfO₂, which should shift nothing, yet its vacuum step lies 0.26 ± 0.05 V from that of the stack with no layer, for an unknown cause. So the zero of these shifts is unsure by about that much, and those from the blank were mostly more negative than the measured ones. This layer's mean shift is negative from the blank and positive from the stack with no layer, so the calculation doesn't show which way it moves a threshold.", "threshold_shift_of_all_cells_V": {"mean": -0.174, "standard_error": 0.07, "cells": 122, "mean_from_the_stack_with_no_layer": 0.072}, "r2SCAN": {"vacuum_step_hafnia_less_silica_eV": -1.388, "slab_gap_eV": 2.734, "highest_filled_state_shares": {"O": 0.96, "Si": 0.01, "Hf": 0.01, "Sn": 0.02, "Nd": 0.0}, "lowest_empty_state_shares": {"O": 0.59, "Si": 0.04, "Hf": 0.02, "Sn": 0.33, "Nd": 0.02}, "threshold_shift_V": -0.467, "largest_force_left_eV_per_angstrom": 0.834, "dopants": {"Nd": {"effective_coordination_number": 3.93, "oxygen_bond_angstrom": 2.331, "share_of_its_oxygens_on_Si": 0.43, "share_of_its_oxygens_on_Hf": 0.29}, "Sn": {"effective_coordination_number": 5.04, "oxygen_bond_angstrom": 2.037, "share_of_its_oxygens_on_Si": 0.32, "share_of_its_oxygens_on_Hf": 0.5}}, "Si_O_Si_bridges": 43, "oxygens_on_one_Si": 10, "O_O_bonds": 0}, "structure_from_the_learned_potentials": {"cell_angstrom": [10.5, 10.5, 29.0], "elements": "O O O O O O O O O O Si O O Si O Si O Si Si Si O O Si O Si Si O O O O O O O O O Si Si Si Si O O O O Si Si Si Si O O O O O O Si O Si Si Si O Si Si O O O Si O O O O O O O Hf O O Hf O O O Hf Hf O Hf O Hf Hf Hf Hf O Hf O O Hf O O O Hf Hf Hf O O O O O O O O O O O O Hf Hf O Hf Hf O O O Hf O O Hf O O O O O Hf O O O O O O Hf O O Hf O O O O Hf O Sn Sn Nd O O O O Sn O Nd O O O Sn Sn O O Sn O O O O", "tags": "00000010100110011001011100111000000101111111001101010010101110101011111111121122221111221121212211222221111222121122121111112121212212212211222211111111111111111111111", "positions_angstrom": [[5.554, 1.892, 6.032], [6.562, 4.452, 5.524], [10.26, 9.547, 7.47], [0.335, 1.472, 8.589], [4.855, 10.169, 7.397], [3.696, 0.195, 5.056], [10.105, 3.67, 11.546], [0.95, 10.071, 5.143], [1.259, 8.496, 12.123], [6.982, 8.707, 7.498], [5.445, 3.518, 6.327], [7.439, 7.29, 15.356], [5.225, 1.056, 10.672], [2.313, 3.588, 5.96], [0.058, 5.784, 7.735], [3.501, 7.113, 9.263], [1.671, 6.995, 14.313], [0.138, 5.9, 6.121], [1.889, 1.726, 8.192], [8.094, 3.517, 15.615], [4.656, 7.613, 8.302], [2.355, 6.582, 8.257], [0.606, 7.454, 13.181], [8.131, 3.88, 9.463], [2.177, 0.62, 5.516], [10.296, 10.442, 8.798], [7.672, 4.592, 11.954], [2.891, 1.343, 11.958], [8.095, 2.038, 11.257], [8.821, 9.131, 5.439], [3.919, 3.954, 5.869], [5.776, 3.847, 7.917], [0.394, 7.495, 5.771], [2.238, 0.575, 7.125], [6.264, 9.827, 5.256], [5.75, 10.103, 11.167], [7.304, 8.705, 5.884], [3.803, 1.838, 10.715], [0.956, 6.187, 8.954], [6.868, 4.489, 15.288], [8.945, 0.028, 9.713], [6.387, 5.671, 9.979], [2.942, 8.372, 10.12], [3.806, 4.799, 11.452], [7.601, 5.665, 5.967], [6.919, 4.729, 8.721], [8.601, 0.507, 11.254], [4.79, 9.548, 12.33], [7.612, 5.646, 7.589], [3.692, 5.915, 10.298], [9.173, 5.46, 5.52], [9.732, 0.372, 12.396], [2.057, 3.175, 7.508], [10.387, 9.056, 5.927], [0.922, 9.944, 9.857], [5.102, 0.3, 5.913], [6.552, 5.735, 11.641], [5.566, 8.991, 8.263], [1.052, 4.972, 9.988], [1.392, 8.586, 10.517], [8.525, 3.565, 11.032], [7.103, 7.134, 5.43], [5.096, 5.328, 12.302], [1.957, 2.213, 5.094], [0.794, 4.792, 11.565], [1.336, 4.87, 5.61], [5.846, 9.246, 9.809], [7.051, 7.159, 12.273], [4.199, 3.396, 10.795], [0.44, 7.44, 9.845], [2.942, 1.605, 9.379], [7.309, 10.091, 11.746], [4.808, 2.762, 18.437], [4.628, 9.964, 15.118], [8.222, 6.888, 20.281], [1.315, 7.178, 22.411], [3.119, 7.074, 18.573], [8.383, 4.315, 19.776], [8.314, 5.813, 23.887], [10.065, 4.514, 23.516], [4.817, 1.929, 22.414], [4.817, 5.81, 23.883], [9.989, 5.58, 19.89], [8.357, 1.624, 20.278], [1.339, 2.821, 18.255], [8.332, 8.169, 18.679], [6.563, 9.762, 23.513], [6.568, 4.517, 23.514], [9.847, 6.764, 18.274], [6.609, 0.124, 19.899], [6.563, 8.29, 22.121], [1.053, 4.377, 19.573], [1.314, 1.928, 22.416], [1.423, 9.546, 19.689], [1.314, 8.618, 23.936], [8.313, 0.56, 23.891], [4.945, 8.14, 18.655], [10.147, 0.284, 19.76], [10.063, 9.764, 23.514], [3.066, 3.039, 22.13], [10.065, 3.04, 22.128], [8.312, 8.619, 23.933], [4.818, 3.37, 23.941], [3.886, 9.781, 18.143], [1.327, 1.599, 20.258], [1.191, 6.862, 20.23], [4.979, 6.834, 20.268], [4.811, 0.56, 23.886], [10.065, 8.289, 22.124], [3.065, 8.291, 22.124], [2.642, 1.321, 18.075], [8.314, 7.178, 22.409], [3.03, 5.439, 19.749], [2.021, 8.873, 16.589], [4.814, 7.178, 22.41], [3.066, 4.514, 23.516], [10.003, 1.734, 18.289], [1.316, 5.809, 23.884], [7.695, 1.982, 16.11], [6.496, 5.37, 19.778], [9.952, 9.305, 18.158], [4.742, 1.643, 16.618], [1.107, 7.951, 18.317], [6.605, 6.621, 18.109], [8.316, 3.371, 23.941], [8.408, 9.584, 20.14], [10.062, 5.761, 21.929], [6.676, 9.241, 18.313], [8.315, 1.927, 22.416], [4.662, 1.652, 20.162], [1.314, 3.367, 23.944], [3.057, 0.512, 21.93], [4.158, 5.581, 15.463], [3.065, 5.763, 21.93], [10.06, 0.511, 21.931], [3.107, 0.187, 19.842], [4.814, 8.618, 23.937], [6.562, 0.512, 21.93], [8.152, 2.736, 18.468], [4.877, 9.541, 20.283], [1.312, 0.559, 23.888], [6.566, 5.762, 21.926], [6.568, 3.04, 22.127], [3.063, 9.765, 23.514], [5.402, 1.658, 13.709], [6.171, 0.873, 15.332], [7.756, 8.338, 13.732], [10.08, 1.011, 14.444], [1.41, 6.333, 16.908], [9.228, 3.249, 14.466], [2.32, 4.582, 12.179], [2.205, 0.624, 14.726], [3.209, 0.124, 16.458], [4.773, 4.35, 20.052], [0.28, 4.978, 15.49], [4.804, 7.775, 16.598], [6.589, 1.47, 18.459], [7.749, 10.165, 14.622], [2.98, 7.127, 15.937], [3.832, 0.456, 13.442], [8.919, 4.063, 16.939], [9.755, 8.118, 13.798], [5.999, 6.135, 16.062], [1.05, 3.134, 16.344], [3.134, 3.952, 18.26], [6.398, 3.96, 18.174], [0.186, 6.021, 12.463]]}, "structure_after_r2SCAN": {"cell_angstrom": [10.5, 10.5, 29.0], "elements": "O O O O O O O O O O Si O O Si O Si O Si Si Si O O Si O Si Si O O O O O O O O O Si Si Si Si O O O O Si Si Si Si O O O O O O Si O Si Si Si O Si Si O O O Si O O O O O O O Hf O O Hf O O O Hf Hf O Hf O Hf Hf Hf Hf O Hf O O Hf O O O Hf Hf Hf O O O O O O O O O O O O Hf Hf O Hf Hf O O O Hf O O Hf O O O O O Hf O O O O O O Hf O O Hf O O O O Hf O Sn Sn Nd O O O O Sn O Nd O O O Sn Sn O O Sn O O O O", "tags": "00000010100110011001011100111000000101111111001101010010101110101011111111121122221111221121212211222221111222121122121111112121212212212211222211111111111111111111111", "positions_angstrom": [[5.554, 1.892, 6.032], [6.562, 4.452, 5.524], [10.26, 9.547, 7.47], [0.335, 1.472, 8.589], [4.855, 10.169, 7.397], [3.696, 0.195, 5.056], [10.115, 3.562, 11.468], [0.95, 10.071, 5.143], [1.165, 8.43, 12.044], [6.982, 8.707, 7.498], [5.445, 3.518, 6.327], [7.388, 6.456, 15.592], [5.182, 1.068, 10.674], [2.313, 3.588, 5.96], [0.058, 5.784, 7.735], [3.528, 7.099, 9.293], [2.058, 6.775, 13.777], [0.138, 5.9, 6.121], [1.889, 1.726, 8.192], [8.232, 2.8, 15.49], [4.656, 7.613, 8.302], [2.445, 6.457, 8.274], [0.71, 7.254, 13.074], [8.124, 3.853, 9.442], [2.177, 0.62, 5.516], [10.296, 10.442, 8.798], [7.642, 4.349, 11.956], [2.898, 1.345, 12.05], [8.172, 1.899, 11.182], [8.821, 9.131, 5.439], [3.919, 3.954, 5.869], [5.776, 3.847, 7.917], [0.394, 7.495, 5.771], [2.238, 0.575, 7.125], [6.264, 9.827, 5.256], [5.734, 10.099, 11.102], [7.304, 8.705, 5.884], [3.742, 1.804, 10.748], [1.017, 6.12, 8.92], [7.047, 3.803, 15.131], [8.929, -0.084, 9.681], [6.359, 5.591, 10.034], [2.905, 8.378, 10.043], [3.751, 4.737, 11.47], [7.601, 5.665, 5.967], [6.919, 4.729, 8.721], [8.589, 0.344, 11.248], [4.642, 9.338, 12.002], [7.612, 5.646, 7.589], [3.656, 5.998, 10.47], [9.173, 5.46, 5.52], [9.7, 0.086, 12.373], [2.057, 3.175, 7.508], [10.387, 9.056, 5.927], [0.918, 9.924, 9.84], [5.102, 0.3, 5.913], [6.532, 5.49, 11.686], [5.566, 8.991, 8.263], [1.121, 4.843, 9.893], [1.359, 8.544, 10.453], [8.531, 3.414, 10.976], [7.103, 7.134, 5.43], [5.073, 5.112, 12.37], [1.957, 2.213, 5.094], [0.766, 4.691, 11.434], [1.336, 4.87, 5.61], [5.905, 9.271, 9.756], [7.046, 6.84, 12.446], [4.091, 3.385, 10.71], [0.455, 7.357, 9.788], [2.878, 1.558, 9.424], [7.225, 10.087, 11.718], [4.396, 1.599, 18.025], [4.528, 9.159, 14.799], [7.78, 5.602, 19.696], [0.878, 5.842, 21.866], [2.741, 5.765, 17.86], [7.944, 3.006, 19.444], [7.878, 4.476, 23.342], [9.628, 3.177, 22.971], [4.381, 0.593, 21.869], [4.381, 4.474, 23.338], [9.555, 4.249, 19.303], [7.85, 0.305, 19.725], [0.858, 1.536, 17.787], [7.932, 6.859, 18.011], [6.126, 8.426, 22.968], [6.131, 3.18, 22.969], [9.515, 5.498, 17.734], [6.187, -1.134, 19.31], [6.127, 6.953, 21.576], [0.639, 3.057, 19.124], [0.877, 0.591, 21.87], [1.009, 8.214, 19.156], [0.877, 7.282, 23.391], [7.876, -0.776, 23.346], [4.528, 6.908, 18.224], [9.736, -1.09, 19.211], [9.626, 8.428, 22.969], [2.629, 1.703, 21.585], [9.628, 1.703, 21.583], [7.875, 7.283, 23.388], [4.382, 2.033, 23.396], [3.634, 8.654, 17.676], [0.89, 0.289, 19.734], [0.841, 5.533, 19.642], [4.429, 5.523, 19.745], [4.375, -0.776, 23.341], [9.628, 6.953, 21.579], [2.628, 6.954, 21.579], [2.112, 0.004, 17.63], [7.878, 5.841, 21.864], [2.604, 4.201, 19.211], [1.696, 7.78, 16.244], [4.377, 5.842, 21.864], [2.629, 3.177, 22.971], [9.598, 0.35, 17.762], [0.879, 4.472, 23.34], [7.626, 1.271, 15.766], [6.11, 4.072, 19.319], [9.574, 8.027, 17.555], [4.186, 0.768, 16.211], [0.693, 6.692, 17.723], [6.11, 5.348, 17.691], [7.879, 2.034, 23.396], [8.016, 8.294, 19.519], [9.626, 4.424, 21.384], [6.236, 7.933, 17.868], [7.878, 0.591, 21.871], [4.35, 0.319, 19.62], [0.878, 2.031, 23.399], [2.621, -0.825, 21.385], [3.93, 4.466, 15.112], [2.628, 4.426, 21.385], [9.624, -0.825, 21.386], [2.664, -1.096, 19.331], [4.378, 7.282, 23.392], [6.125, -0.824, 21.385], [7.801, 1.488, 18.016], [4.457, 8.212, 19.826], [0.875, -0.777, 23.343], [6.13, 4.426, 21.381], [6.131, 1.704, 21.582], [2.627, 8.429, 22.969], [5.377, 1.031, 13.714], [5.979, 0.077, 15.324], [7.889, 7.615, 14.042], [10.007, 0.075, 14.521], [1.052, 5.132, 15.978], [9.347, 2.665, 14.316], [2.234, 4.398, 12.187], [1.991, -0.398, 14.323], [2.918, -0.999, 16.026], [4.344, 3.078, 19.558], [0.946, 3.481, 14.552], [4.584, 6.785, 16.05], [6.245, 0.094, 17.659], [7.672, 9.404, 14.76], [2.776, 6.125, 15.492], [3.716, 0.003, 13.278], [8.959, 2.925, 16.991], [9.895, 7.832, 13.908], [5.749, 5.146, 15.67], [0.814, 1.606, 15.792], [2.666, 2.681, 17.768], [6.068, 2.669, 17.778], [0.138, 5.913, 12.307]]}, "notes_on_the_results": {"known_limit": "Where our DFT code holds a lanthanide's 4f shell in the core, it uses pslibrary's PAW files with an added f projector. That projector was set by agreement with VASP, so a repeat in VASP isn't wholly independent. "}, "run_times": ["melt and quench of 2 cells with the learned potential PET-MAD, 64 runs (167 atoms): 2,183 to 5,127 s each on 4 vCPUs (AMD EPYC, Intel Xeon).", "r²SCAN relaxation in our DFT code, 128 runs (167 atoms): 126 to 1,354 s each on 16 vCPUs (AMD EPYC, Intel Xeon).", "HSE06 single point in our DFT code, 3 runs (167 atoms): 932 to 1,155 s each on 16 vCPUs (Intel Xeon)."]}